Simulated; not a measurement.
{"film": "amorphous GeO₂", "gas": "NH₃", "method": "Plane-wave PAW DFT in VASP 6.6.1, at Γ, in fixed periodic cells with one neutral molecule or atom of the gas. The learned potential PET-MAD-S 1.6, with D3, proposed the sites and paths, and chose the optimiser's steps. Any structure here was then relaxed on r²SCAN+rVV10's own forces, with a cutoff of 400 eV and VASP's standard PAW datasets for most non-metals. Those settings also gave the vibrations, and leave multiple bonds such as N₂'s about 1% too long. Energies are single points at those structures, with more accurate datasets and a cutoff of 600 eV, in r²SCAN+rVV10, rev-vdW-DF2, PBE0-D3(BJ) and r²SCAN. The last lacks long-range dispersion, and any of them may prefer another site or path than the first's. Spin is assumed to be absent. Energies have no zero-point or thermal term, unless they say so.", "cells": "The film is modelled by 6 periodic cells, with no surface, which were chosen from 11 for a low energy and a wide gap. First the learned potential PET-MAD-S 1.6 quenched them from the melt at a median of about 60 K/ps, with springs to keep hot anions from pairing. r²SCAN, in an earlier build of our DFT code, then aged each by keeping whichever of over 100 local disturbances lowered it, and r²SCAN+rVV10 relaxed it to zero stress. This case tried 5 of them, with their atoms relaxed again in VASP.", "check_against_measurements": "This case has no verdict of its own. r²SCAN+rVV10's medians, with zero-point energy, were compared with measurements by marks that were set beforehand. For He, Ne, H₂, O₂, Ar and N₂ in plain, melt-quenched amorphous SiO₂ they're 0.07 eV from silica glass's heats of solution on average, and five bind too strongly. That passes the mark of 0.1 eV, but is 64% of their mean size, so it shows little more than that they're small. SiO₂ of ordinary density that was built by bond switching does the same.", "known_errors": "These are in r²SCAN+rVV10, with percentages of the values' mean size. A case's cells scatter by 0.12 eV (33%) on average, as a standard deviation, so a median of five is itself rough. In cells of 22 films, nearly all of light elements, eight k-points, relaxing at the final settings, or single points in a second code (our DFT code) each moved the value by at most 0.006 eV (under 2%) on average, as did eight copies of the cell with one molecule, in the learned potential. A harder search from another seed found a site more than 0.05 eV lower in 1 of 30 cells, by 0.38 eV (57% of that one).", "film_alone": {"atoms_in_a_cell": {"Ge": 36, "O": 72}, "density_g_per_cm3": 3.62, "median_gap_at_Γ_eV": {"r²SCAN+rVV10": 3.68, "rev-vdW-DF2": 3.05, "PBE0-D3(BJ)": 5.77, "r²SCAN": 3.72}}, "definitions": "A cell's energy of solution is that of moving one molecule or atom from the vacuum to the lowest site found in that cell, and is negative where it binds. The gas has to stay whole, with no new covalent bond, though it may bind to a metal's ion, and H₂O, NH₃, HF and H₂ to any cation. The potential relaxed it from dozens of starts in each cell, and r²SCAN+rVV10 from the lowest few of those. A real film also has rare sites that cells so small lack, which could hold the first of a gas more tightly. The gas's vibrations are harmonic, with the film held. One whose force constant is negative or under 0.05 eV/Å² is listed as soft, and is raised to that wherever it's used. The film's strain energy is that of its atoms as they stand, with the gas taken away, minus the relaxed film's. Two of the film's atoms count as bonded up to 0.33 Å beyond their covalent radii's sum, but not a metal to a metal, Si or Ge, nor two cations that only share an edge. A bond is listed as broken or made only if their distance also changes by more than 0.5 Å.", "cells_with_a_value": 5, "free_gas_in_r²SCAN+rVV10": {"bonds_Å": [1.017, 1.017, 1.018], "wavenumbers_per_cm": [1030, 1650, 1650, 3460, 3580, 3580]}, "median_energy_of_solution_eV": {"r²SCAN+rVV10": -1.36, "rev-vdW-DF2": -1.27, "PBE0-D3(BJ)": -1.24, "r²SCAN": -1.14}, "methods_with_dispersion_agree": {"on_the_sign": true, "spread_eV": 0.12, "as_a_percent_of_r²SCAN+rVV10's": 9}, "r²SCAN+rVV10's_median_with_the_gas's_zero-point_energy_eV": -1.2, "by_cell": {"cell 1": {"energy_above_the_free_gas_eV": {"r²SCAN+rVV10": -1.36, "rev-vdW-DF2": -1.27, "PBE0-D3(BJ)": -1.24, "r²SCAN": -1.14}, "r²SCAN+rVV10": {"zero-point_energy_above_the_free_gas's_eV": 0.16, "gas's_wavenumbers_per_cm": [200, 220, 280, 400, 810, 830, 1300, 1590, 1640, 3310, 3420, 3480], "gas's_bonds_Å": [1.024, 1.025, 1.03], "nearest_contacts_Å": "H···O 1.96, N···Ge 2.06, H···O 2.07, H···O 2.50, N···O 2.59, N···O 2.74", "gas's_Bader_charge": 0.17, "from_its_centre_to_the_untouched_film's_nearest_atom_Å": 2.45, "film's_largest_move_Å": "O 0.39", "film's_strain_energy_eV": 0.91, "film's_bonds_changed": "none", "gas's_atoms_from_its_centre_Å": "N -0.04 -0.01 0.05; H 0.35 0.94 0.12; H 0.71 -0.70 0.12; H -0.49 -0.11 -0.87", "film's_atoms_within_4_Å_of_that_centre": "Ge -1.40 -0.24 1.57; O -2.28 1.08 0.76; O -0.22 0.33 2.76; O -1.44 -2.03 1.36; O 1.01 -2.74 0.29; O -1.50 -0.52 -2.51; O 1.14 2.60 1.81; Ge -0.17 -3.22 1.51; O 0.54 -2.49 -2.56; Ge 0.11 2.01 3.13; Ge 1.39 -3.37 -1.31; O -2.83 -0.39 2.74; O -3.79 -0.86 -0.91; Ge -0.86 -1.90 -3.41"}}, "cell 2": {"energy_above_the_free_gas_eV": {"r²SCAN+rVV10": -1.45, "rev-vdW-DF2": -1.36, "PBE0-D3(BJ)": -1.36, "r²SCAN": -1.22}, "r²SCAN+rVV10": {"zero-point_energy_above_the_free_gas's_eV": 0.16, "gas's_wavenumbers_per_cm": [170, 240, 270, 430, 740, 790, 1310, 1610, 1640, 3290, 3450, 3520], "gas's_bonds_Å": [1.022, 1.023, 1.03], "nearest_contacts_Å": "H···O 1.79, N···Ge 2.04, H···O 2.43, H···O 2.48, H···O 2.54, H···O 2.70", "gas's_Bader_charge": 0.19, "from_its_centre_to_the_untouched_film's_nearest_atom_Å": 2.54, "film's_largest_move_Å": "Ge 0.50", "film's_strain_energy_eV": 0.92, "film's_bonds_changed": "none", "gas's_atoms_from_its_centre_Å": "N 0.04 0.05 -0.01; H -0.91 0.31 -0.30; H 0.32 -0.77 -0.55; H 0.03 -0.24 0.98", "film's_atoms_within_4_Å_of_that_centre": "Ge 1.27 1.63 -0.38; O 1.27 1.02 -2.09; O -0.13 2.65 0.01; O 0.43 -1.10 2.50; O 2.40 1.06 0.90; O -0.03 -3.16 -0.21; O -2.53 -2.32 0.57; O 2.36 -2.85 1.05; Ge 1.84 -2.20 2.57; O 2.23 3.18 -0.77; Ge 0.66 2.01 -3.38"}}, "cell 3": {"energy_above_the_free_gas_eV": {"r²SCAN+rVV10": -1.22, "rev-vdW-DF2": -1.13, "PBE0-D3(BJ)": -1.1, "r²SCAN": -0.97}, "r²SCAN+rVV10": {"zero-point_energy_above_the_free_gas's_eV": 0.15, "gas's_wavenumbers_per_cm": [150, 210, 230, 380, 750, 770, 1270, 1610, 1630, 3380, 3470, 3510], "gas's_bonds_Å": [1.022, 1.025, 1.025], "nearest_contacts_Å": "N···Ge 2.09, H···O 2.26, H···O 2.38, N···O 2.52, N···O 2.66, N···O 2.70", "gas's_Bader_charge": 0.18, "from_its_centre_to_the_untouched_film's_nearest_atom_Å": 2.35, "film's_largest_move_Å": "O 0.37", "film's_strain_energy_eV": 0.91, "film's_bonds_changed": "none", "gas's_atoms_from_its_centre_Å": "N 0.01 0.06 0.00; H 0.90 -0.44 0.08; H -0.58 -0.21 0.79; H -0.46 -0.22 -0.86", "film's_atoms_within_4_Å_of_that_centre": "Ge 0.39 2.11 0.10; O 1.22 1.58 1.61; O -1.33 2.33 -0.38; O 1.45 1.94 -1.29; O 2.39 -2.14 -0.02; O -1.79 -0.65 2.78; O -0.10 -3.38 0.02; O -2.88 0.78 -2.08; Ge -2.01 2.32 -1.98; Ge 1.48 -3.38 0.79; O 3.75 -0.06 -0.62; O 0.54 3.92 0.54"}}, "cell 4": {"energy_above_the_free_gas_eV": {"r²SCAN+rVV10": -1.91, "rev-vdW-DF2": -1.77, "PBE0-D3(BJ)": -1.75, "r²SCAN": -1.65}, "r²SCAN+rVV10": {"zero-point_energy_above_the_free_gas's_eV": 0.15, "gas's_wavenumbers_per_cm": [170, 200, 250, 440, 770, 830, 1320, 1610, 1630, 3290, 3390, 3470], "gas's_bonds_Å": [1.025, 1.029, 1.033], "nearest_contacts_Å": "N···Ge 2.02, H···O 2.05, H···O 2.19, H···O 2.39, H···O 2.52, H···O 2.68", "gas's_Bader_charge": 0.2, "from_its_centre_to_the_untouched_film's_nearest_atom_Å": 2.58, "film's_largest_move_Å": "Ge 0.52", "film's_strain_energy_eV": 0.93, "film's_bonds_changed": "none", "gas's_atoms_from_its_centre_Å": "N 0.02 -0.04 0.04; H -0.66 -0.46 -0.61; H -0.44 0.70 0.57; H 0.77 0.39 -0.52", "film's_atoms_within_4_Å_of_that_centre": "Ge 0.64 -1.54 1.24; O 0.42 -2.68 -0.10; O -0.66 -1.39 2.40; O 2.03 -0.73 1.98; O 0.85 2.12 -1.85; O -2.08 -1.63 -1.53; O 2.97 1.13 0.07; O 2.27 -1.65 -1.87; O -1.16 3.32 -0.32; O -1.52 1.14 2.99; Ge -0.71 2.93 -1.97; Ge 3.24 0.48 1.68; O -1.79 1.77 -2.74; O -3.67 0.58 -0.66; Ge -1.08 -0.37 3.75"}}, "cell 5": {"energy_above_the_free_gas_eV": {"r²SCAN+rVV10": -1.23, "rev-vdW-DF2": -1.1, "PBE0-D3(BJ)": -1.09, "r²SCAN": -0.97}, "r²SCAN+rVV10": {"zero-point_energy_above_the_free_gas's_eV": 0.15, "gas's_wavenumbers_per_cm": ["soft", 190, 280, 380, 720, 790, 1290, 1600, 1620, 3370, 3470, 3510], "gas's_bonds_Å": [1.022, 1.023, 1.026], "nearest_contacts_Å": "H···O 1.98, N···Ge 2.09, H···O 2.13, H···O 2.38, H···O 2.44, H···O 2.63", "gas's_Bader_charge": 0.18, "from_its_centre_to_the_untouched_film's_nearest_atom_Å": 2.49, "film's_largest_move_Å": "Ge 0.42", "film's_strain_energy_eV": 0.96, "film's_bonds_changed": "none", "gas's_atoms_from_its_centre_Å": "N 0.02 0.04 0.05; H -0.64 0.45 -0.63; H 0.85 -0.29 -0.45; H -0.43 -0.78 0.45", "film's_atoms_within_4_Å_of_that_centre": "Ge 0.56 1.29 1.63; O 2.12 0.44 1.43; O -0.94 0.65 2.36; O 2.35 -1.58 -0.48; O 0.38 2.83 0.74; O -0.88 2.26 -1.72; O -0.98 -2.24 -2.13; Ge 0.44 3.15 -0.98; O 1.90 2.36 -1.57; O 1.49 -2.23 2.14; O -2.99 0.49 -1.80; Ge 2.91 -1.93 1.17; O -0.93 0.28 -3.63; Ge -2.62 2.24 -1.86; O 1.12 2.13 3.18"}}}, "run_times": ["r²SCAN+rVV10 relaxation and vibrations of the free gas, in VASP (4 atoms): 650 s on 16 vCPUs (Intel Xeon).", "single points in r²SCAN+rVV10, then rev-vdW-DF2, then r²SCAN, then PBE0-D3(BJ), in VASP, 16 runs (4 to 112 atoms): 165 to 6,606 s each on 16 vCPUs (AMD EPYC, Intel Xeon).", "r²SCAN+rVV10 relaxation of the film alone, in VASP, 14 runs (108 atoms): 609 to 7,235 s each on 16 vCPUs (AMD EPYC, Intel Xeon).", "the search for sites and paths with the learned potential PET-MAD-S 1.6, 5 runs (112 atoms): 8,903 to 12,823 s each on 16 vCPUs (AMD EPYC, Intel Xeon).", "r²SCAN+rVV10 relaxation of the gas at a site, in VASP, 16 runs (112 atoms): 388 to 972 s each on 16 vCPUs (AMD EPYC, Intel Xeon).", "r²SCAN+rVV10 search for the saddle at a top, in VASP, 52 runs (112 atoms): 698 to 10,415 s each on 16 vCPUs (AMD EPYC, Intel Xeon).", "r²SCAN+rVV10 relaxations from both sides of the highest top, in VASP, 5 runs (112 atoms): 2,499 to 4,293 s each on 16 vCPUs (AMD EPYC).", "single points in r²SCAN+rVV10, in VASP, 10 runs (108 atoms): 491 to 1,208 s each on 16 vCPUs (AMD EPYC, Intel Xeon).", "r²SCAN+rVV10 vibrations of the gas in the held film, in VASP, 10 runs (112 atoms): 2,585 to 4,674 s each on 16 vCPUs (AMD EPYC, Intel Xeon).", "r²SCAN+rVV10 second search for a saddle, with the electrons converged to 1e-7 eV, in VASP, 3 runs (112 atoms): 2,388 to 4,220 s each on 16 vCPUs (AMD EPYC)."]}